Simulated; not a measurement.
{"what": "The passage of one Ti atom through monolayer 1H-MoSe₂ with one Se vacancy in the upper face.", "series": ["Metals through monolayer 1H-MoSe₂ with one Se vacancy in the upper face (the metal changes)", "Ti through openings in monolayer 1H-MoSe₂ (the opening changes)", "Ti through sheets with one chalcogen vacancy in the upper face (the sheet changes)"], "method": "Plane-wave PAW DFT in our DFT code, with a smooth cutoff about 450 eV, Gaussian smearing of 0.01 eV, a dipole correction and a search for lower electronic states at each minimum and top. Structures, and every value that names no other method, are from r²SCAN+rVV10 on Γ alone, at its own lattice constant. The values of HSE06+rVV10, rev-vdW-DF2, RPBE are single points at those structures, and not their own minima or saddles. HSE06's rVV10 has our DFT code's own fitted damping. RPBE has no dispersion. Each value under energies includes the change that r²SCAN+rVV10 gave on a Γ-centred 3×3 k-mesh. The periodic cell is neutral, with one guest, and the sheet free-standing, with no substrate, metal film or field. Energies are static, with no zero-point or thermal terms, and with collinear spin and no spin–orbit coupling.", "search": "The learned potential PET-MAD-S 1.6 proposed the structures: it dropped the atom on up to ten spots of each face (or of one, where they're alike) and put it at 16 random places in the sheet, all within 2.5 Å of the defect's middle, and relaxed 11 ways through, of which 1 had its minima relaxed in DFT. The minima and tops given here were then relaxed in r²SCAN+rVV10, with every atom free and the cell fixed, the tops by a climbing elastic band. The atom was also dropped into the widest channel in r²SCAN+rVV10 itself. The path is the lowest over all those hops, which may be joined through copies by symmetry. Hops that looked far lower than the highest weren't climbed. No path was tried on which the atom stays behind in place of one of the sheet's, so a lower route may exist.", "lab_check": "The barriers are unchecked, as we found no measured one for a metal's passage through a known opening. Against related measurements, mostly on supported sheets or bulk crystals, r²SCAN+rVV10 missed two of our marks. Taking a top under the free atom's energy plus 0.3 eV as passable, it gave 4 of 5 reported outcomes (3 of them inferred with DFT's help), but not the only one that was blocked, Au at bilayer silica. For K on graphene it gave a binding 46% (0.46 eV) stronger, and a height just over 7% lower, than those on graphite, against marks of 25% and 7%. It met our marks on 6 bond lengths in graphene's holes (1.2% off on average; 4 are EXAFS fits of N-doped carbon powders) and on adatoms' sites and magnetism (5 of 6 right, but not Co's site).", "known_errors": "The search can miss a lower path or minimum. A second one, with other random starts and twice the effort, moved 5 of 58 random cases' barriers by over 0.1 eV: one down by 0.4 eV (53%), and four up by 8 to 14%. Another learned potential led DFT to a barrier over 0.1 eV lower in 2 of 27 (by 4 to 5%), and to such a deeper minimum in 1 of 28 (by 7% of its binding). Cells about twice as large moved 10 barriers by 0.05 eV on average (1.5% of their mean, but 45% of the smallest), and their binding energies by up to 7%, though the cases that depend most on the k-mesh weren't among them. In 4 cases VASP, on the same structures, differed by up to 0.02 eV in the barrier (at most 8%) and up to 0.13 eV in the binding energy (29% of that one).", "definitions": "A minimum counts if the guest has pulled none of the sheet's atoms from its place and lies within 3.3 Å of the defect's axis, or else only where no other was found. A landing is the lowest such one that an atom dropped from that side relaxed into, which can lie within the sheet, or at which the proposed paths stopped at over 2.2 Å from the middle on that side, if the way from there has the same top. A barrier is the path's top over that landing, so it leaves out the energy to get away again afterwards. The binding energy is the free atom's and the empty sheet's, less that of the deepest minimum that counts, which needn't lie on the path. A height is over the sheet's middle plane, as that lies about the atom. The solid metal is hcp Ti.", "empty_sheet": {"cell": "Mo27Se53", "unstrained_lattice_constant_A": 3.304, "faces_are_alike": false, "widest_straight_channel_radius_to_the_nuclei_A": 1.83, "cell_moment_muB": {"r²SCAN+rVV10": 0.0, "HSE06+rVV10": 0.0, "rev-vdW-DF2": 0.0, "RPBE": 0.0}, "highest_filled_and_lowest_empty_level_from_the_upper_vacuum_eV": {"r²SCAN+rVV10": [-5.6, -4.42], "HSE06+rVV10": [-5.84, -4.23]}, "about": "This is the lowest form that was found from starts near the plain cut. One whose atoms have hopped to other sites could be lower.", "largest_move_as_the_opening_relaxed_A": 0.16}, "free_atom_moment_muB": {"r²SCAN+rVV10": 4.0, "HSE06+rVV10": 2.0, "rev-vdW-DF2": 3.47, "RPBE": 3.67}, "outcome": "On the way from below the atom meets a trap, out of which it has to climb about 1.6 eV in r²SCAN+rVV10, more than the barrier from that side.", "energies": {"barrier_from_above_eV": {"r²SCAN+rVV10": 3.65, "HSE06+rVV10": 3.57, "rev-vdW-DF2": 3.53, "RPBE": 3.69}, "barrier_from_below_eV": {"r²SCAN+rVV10": 1.04, "HSE06+rVV10": 1.26, "rev-vdW-DF2": 0.47, "RPBE": 0.84}, "binding_energy_eV": {"r²SCAN+rVV10": 5.2, "HSE06+rVV10": 5.16, "rev-vdW-DF2": 5.58, "RPBE": 4.81}, "top_over_the_free_atom_eV": {"r²SCAN+rVV10": -1.55, "HSE06+rVV10": -1.59, "rev-vdW-DF2": -2.05, "RPBE": -1.13}, "deepest_minimum_over_the_solid_metal_eV": {"r²SCAN+rVV10": -0.33}, "top_over_the_solid_metal_eV": {"r²SCAN+rVV10": 3.33}, "deepest_minimum_over_an_adatom_on_the_perfect_sheet_eV": {"r²SCAN+rVV10": -3.22, "HSE06+rVV10": -3.3, "rev-vdW-DF2": -3.41, "RPBE": -3.22}, "top_over_an_adatom_on_the_perfect_sheet_eV": {"r²SCAN+rVV10": 0.43, "HSE06+rVV10": 0.26, "rev-vdW-DF2": 0.12, "RPBE": 0.47}}, "agreement": {"barrier_from_above": "The 4 functionals span 0.16 eV (4% of r²SCAN+rVV10's value), and agree on the sign.", "binding_energy": "The 4 functionals span 0.77 eV (15% of r²SCAN+rVV10's value), and agree on the sign.", "top_over_the_free_atom": "The 4 functionals span 0.92 eV (59% of r²SCAN+rVV10's value), and agree on the sign."}, "rates": {"about": "log₁₀ of the passages a second of an atom at the upper landing, by Arrhenius's law with an assumed, and not calculated, attempt frequency of 10¹³ per second. It leaves out getting away on the far side, and the atom's leaving by easier ways.", "at_100_C": {"r²SCAN+rVV10": -36.3, "HSE06+rVV10": -35.2, "rev-vdW-DF2": -34.7, "RPBE": -36.8, "spread_in_decades": 2.2}, "at_400_C": {"r²SCAN+rVV10": -14.3, "HSE06+rVV10": -13.7, "rev-vdW-DF2": -13.4, "RPBE": -14.6, "spread_in_decades": 1.2}}, "landing_from_above": {"height_A": 1.83, "nearest_neighbours_A": {"Mo": [2.59, 2.59, 2.6]}, "guest_hirshfeld_moment_muB": 0.0, "guest_bader_charge_e": 1.13, "largest_move_of_a_sheet_atom_A": 0.08, "cell_moment_muB": {"r²SCAN+rVV10": 0.0, "HSE06+rVV10": 0.0, "rev-vdW-DF2": 0.0, "RPBE": 0.0}, "highest_filled_and_lowest_empty_level_from_the_upper_vacuum_eV": {"r²SCAN+rVV10": [-5.25, -3.85], "HSE06+rVV10": [-5.52, -3.7]}}, "landing_from_below": {"height_A": -3.14, "nearest_neighbours_A": {"Se": [2.5, 2.51, 2.51], "Mo": [3.09]}, "guest_hirshfeld_moment_muB": 1.88, "guest_bader_charge_e": 1.23, "largest_move_of_a_sheet_atom_A": 0.13, "cell_moment_muB": {"r²SCAN+rVV10": 4.0, "HSE06+rVV10": 4.0, "rev-vdW-DF2": 4.0, "RPBE": 4.0}, "highest_filled_and_lowest_empty_level_from_the_upper_vacuum_eV": {"r²SCAN+rVV10": [-4.83, -4.34], "HSE06+rVV10": [-5.27, -4.2]}}, "top_of_the_path": {"height_A": -0.56, "nearest_neighbours_A": {"Se": [2.37, 2.44, 2.49, 2.57, 2.79], "Mo": [2.38, 2.39, 2.52]}, "guest_hirshfeld_moment_muB": 0.03, "guest_bader_charge_e": 1.28, "sheet_bonds_opened": ["Mo–Se from 2.51 to 3.52 Å"], "largest_move_of_a_sheet_atom_A": 0.6, "cell_moment_muB": {"r²SCAN+rVV10": 0.0, "HSE06+rVV10": 0.0, "rev-vdW-DF2": 0.0, "RPBE": 0.0}, "highest_filled_and_lowest_empty_level_from_the_upper_vacuum_eV": {"r²SCAN+rVV10": [-5.33, -4.99], "HSE06+rVV10": [-5.69, -4.85]}, "energy_of_bending_the_sheet_alone_eV": 4.6}, "path": {"about": "From above to below, in r²SCAN+rVV10, without the finer mesh. Energies count from the landing from above, and the images' include the smearing's entropy.", "steps": [{"minimum_eV": 0.0, "height_A": 1.83, "nearest_neighbours_A": {"Mo": [2.59, 2.59, 2.6]}}, {"hop": "climbed", "top_eV": 3.61, "images_height_A": [1.83, 1.61, 0.87, 0.39, -0.0, -0.2, -0.56, -0.9, -0.99], "images_eV": [0.0, 0.29, 1.92, 2.65, 2.75, 2.98, 3.62, 2.87, 2.37], "images_cell_moment_muB": [0, 0, 0, 0, 0, 0, 0, 0, 0]}, {"minimum_eV": 2.37, "height_A": -0.99, "nearest_neighbours_A": {"Se": [2.32, 2.46, 2.49, 2.55], "Mo": [2.41, 2.74, 3.09, 3.15]}}, {"hop": "climbed", "top_eV": 3.32, "images_height_A": [-0.99, -1.11, -1.65, -1.91, -2.53, -2.75], "images_eV": [2.37, 2.54, 2.11, 2.63, 3.33, 2.84], "images_cell_moment_muB": [0.0, 0.0, 0.0, 0.0, 0.0, 4.0], "its_dips_relaxed": [{"minimum_eV": 2.04, "height_A": -1.76, "nearest_neighbours_A": {"Se": [2.27, 2.53, 2.6], "Mo": [2.59, 2.67, 3.32]}}]}, {"minimum_eV": 2.84, "height_A": -2.75, "nearest_neighbours_A": {"Se": [2.37, 2.38, 2.38], "Mo": [3.27, 3.27]}}, {"hop": "climbed", "top_eV": 3.16, "images_height_A": [-2.75, -3.17, -3.26, -3.22, -3.14], "images_eV": [2.84, 3.04, 3.16, 2.88, 2.59], "images_cell_moment_muB": [4.0, 4.0, 4.0, 4.0, 4.0]}, {"minimum_eV": 2.59, "height_A": -3.14, "nearest_neighbours_A": {"Se": [2.5, 2.51, 2.51], "Mo": [3.09]}}], "crosses_this_far_from_the_axis_A": 1.8}, "structures": {"about": "Cartesian positions in Å, from r²SCAN+rVV10, of the guest and of 24 of the sheet's atoms about its way.", "cell": [[14.866, 8.583, 0.0], [-14.866, 8.583, 0.0], [0.0, 0.0, 17.0]], "empty": ["Mo 3.26 -1.88 -0.04", "Mo 1.57 0.90 -0.10", "Se 3.19 0.00 1.62", "Se 3.29 0.02 -1.70", "Mo 4.93 0.95 0.00", "Mo -1.57 0.90 -0.10", "Se 0.00 0.00 -1.81", "Mo -3.29 3.79 0.00", "Se -1.60 2.76 1.62", "Se -1.66 2.84 -1.70", "Mo 0.00 3.77 -0.04", "Se 1.60 2.76 1.62", "Se 1.66 2.84 -1.70", "Se 0.00 5.67 1.65", "Se 0.00 5.72 -1.65", "Mo 3.29 3.79 0.00", "Mo -3.26 -1.88 -0.04", "Se -1.59 -2.76 1.62", "Se -1.63 -2.86 -1.70", "Mo 0.00 -1.81 -0.10", "Se 1.59 -2.76 1.62", "Se 1.63 -2.86 -1.70", "Se -3.19 0.00 1.62", "Se -3.29 0.02 -1.70"], "landing_from_above": ["Ti 0.00 0.01 1.65", "Mo 3.30 -1.91 -0.05", "Mo 1.60 0.93 -0.17", "Se 3.18 -0.01 1.61", "Se 3.35 -0.03 -1.73", "Mo 4.92 0.94 0.00", "Mo -1.60 0.93 -0.16", "Se 0.00 0.00 -1.87", "Mo -3.28 3.79 0.00", "Se -1.58 2.76 1.61", "Se -1.65 2.91 -1.73", "Mo 0.00 3.81 -0.05", "Se 1.58 2.76 1.61", "Se 1.65 2.91 -1.73", "Se 0.00 5.69 1.66", "Se 0.00 5.76 -1.65", "Mo 3.28 3.79 0.00", "Mo -3.30 -1.91 -0.05", "Se -1.60 -2.74 1.61", "Se -1.70 -2.88 -1.73", "Mo 0.00 -1.85 -0.16", "Se 1.60 -2.74 1.61", "Se 1.70 -2.88 -1.73", "Se -3.18 -0.01 1.61", "Se -3.35 -0.03 -1.73"], "landing_from_below": ["Ti 1.69 0.98 -3.27", "Mo 3.28 -1.95 -0.05", "Mo 1.62 0.94 -0.17", "Se 3.18 -0.01 1.56", "Se 3.39 -0.06 -1.74", "Mo 4.95 0.96 -0.03", "Mo -1.62 0.98 -0.14", "Se -0.06 -0.03 -1.80", "Mo -3.30 3.81 0.00", "Se -1.61 2.78 1.62", "Se -1.70 2.90 -1.73", "Mo -0.05 3.81 -0.05", "Se 1.58 2.76 1.56", "Se 1.64 2.96 -1.74", "Se -0.01 5.68 1.65", "Se -0.02 5.77 -1.65", "Mo 3.31 3.81 -0.03", "Mo -3.28 -1.89 -0.03", "Se -1.57 -2.76 1.61", "Se -1.66 -2.90 -1.70", "Mo 0.04 -1.89 -0.14", "Se 1.60 -2.78 1.62", "Se 1.66 -2.92 -1.73", "Se -3.18 0.02 1.61", "Se -3.34 0.01 -1.70"], "top_of_the_path": ["Ti 0.21 2.02 -0.84", "Mo 3.39 -1.98 0.03", "Mo 1.77 0.37 -0.10", "Se 3.30 -0.10 1.77", "Se 3.42 -0.14 -1.78", "Mo 4.90 0.91 0.00", "Mo -1.83 0.67 -0.26", "Se -0.04 -0.19 -1.94", "Mo -3.32 3.83 -0.08", "Se -1.49 2.72 1.27", "Se -1.79 2.92 -1.90", "Mo 0.00 4.31 -0.22", "Se 1.54 2.70 1.25", "Se 1.77 3.25 -2.13", "Se 0.01 5.83 1.70", "Se -0.02 6.11 -1.85", "Mo 3.32 3.86 -0.13", "Mo -3.31 -1.94 -0.03", "Se -1.61 -2.76 1.65", "Se -1.65 -2.94 -1.67", "Mo 0.00 -1.89 -0.08", "Se 1.61 -2.79 1.66", "Se 1.69 -2.94 -1.62", "Se -3.23 -0.05 1.64", "Se -3.48 -0.12 -1.85"]}, "run_times": ["relaxation with r²SCAN+rVV10 in our DFT code (3 atoms): 7 s on 8 vCPUs (AMD EPYC).", "starting structures, relaxed by the learned potential PET-MAD-S 1.6 (80 atoms): 46 s on 4 vCPUs (AMD EPYC).", "r²SCAN+rVV10 relaxations in our DFT code, with searches for lower electronic states, 23 runs (80 to 81 atoms): 147 to 1,709 s each on 16 vCPUs (AMD EPYC, Intel Xeon).", "a search for resting places and paths, by the learned potential PET-MAD-S 1.6 (81 atoms): 1,136 s on 8 vCPUs (AMD EPYC).", "r²SCAN+rVV10 climbing elastic band in our DFT code, with a search for lower electronic states at its top, 3 runs (81 atoms): 1,306 to 3,446 s each on 16 vCPUs (AMD EPYC).", "single points in our DFT code, with searches for lower electronic states, by r²SCAN+rVV10, rev-vdW-DF2, RPBE, 5 runs (1 to 81 atoms): 459 to 2,497 s each on 16 vCPUs (AMD EPYC).", "HSE06+rVV10 single point in our DFT code, started from r²SCAN+rVV10's, with searches for lower electronic states, 3 runs (81 atoms): 64 to 86 s each on one H200.", "single points in our DFT code, with searches for lower electronic states, by r²SCAN+rVV10 (80 atoms): 543 s on 16 vCPUs (Intel Xeon).", "HSE06+rVV10 single point in our DFT code, started from r²SCAN+rVV10's, with searches for lower electronic states, 2 runs (1 to 80 atoms): 15 to 50 s each on one H100.", "r²SCAN+rVV10 single points of the free atom in our DFT code, from 2 starts of its spin, with searches for lower electronic states (1 atoms): 104 s on 8 vCPUs (AMD EPYC).", "rev-vdW-DF2 single points of the free atom in our DFT code, from 2 starts of its spin, with searches for lower electronic states (1 atoms): 72 s on 8 vCPUs (AMD EPYC).", "RPBE single points of the free atom in our DFT code, from 2 starts of its spin, with searches for lower electronic states (1 atoms): 42 s on 8 vCPUs (AMD EPYC).", "HSE06+rVV10 single points of the free atom in our DFT code, from 2 starts of its spin, with searches for lower electronic states (1 atoms): 213 s on 8 vCPUs (AMD EPYC).", "r²SCAN+rVV10 relaxation of the solid metal in our DFT code (2 atoms): 10 s on 8 vCPUs (AMD EPYC)."]}